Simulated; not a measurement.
{"formula": "Ba2ThP2N6", "space_group": "R-3m", "property": "band gap", "method": {"name": "HSE06, without phonons or spin–orbit coupling, but for the values that name the coupling", "program": "dft", "known_error": "In our tests on 150 semiconductors to which it gave 1 to 4 eV, HSE06 missed the measured gap by 0.3 eV on average, and was up to about 1 eV too narrow in ionic ones."}, "notes": ["The change that spin–orbit coupling makes to the gap is from HSE06 made self-consistent with it."], "values": {"band_gap_eV": 2.77, "gap_type": "direct", "valence_top_at": "Γ", "conduction_bottom_at": "Γ", "least_direct_gap_eV": 2.77, "band_gap_with_spin_orbit_eV": 2.77, "least_direct_gap_with_spin_orbit_eV": 2.77}, "structure": {"cell": {"a": 5.884, "c": 18.701}, "sites": [["Ba", "6c", 0, 0, 0.212], ["Th", "3a", 0, 0, 0], ["P", "6c", 0, 0, 0.4159], ["N", "18h", 0.1546, 0.8454, 0.5835]], "relaxed_in": "r²SCAN", "starting_structure": "a calculated one from the Alexandria database"}, "ground_state": {"method": "r²SCAN", "program": "dft", "energy_above_hull_meV_per_atom": 67, "band_gap_eV": 2.08, "band_gap_with_spin_orbit_eV": 2.08, "magnetic_order": "none"}, "run_times": {"this_property": ["HSE06 single point, 2 runs (11 atoms): 10 s (25 k-points) and 14 s (4×4×4 k-mesh) on 16 vCPUs (Intel Xeon).", "HSE06+SOC single point (11 atoms, 25 k-points): 34 s on 16 vCPUs (Intel Xeon).", "Together these used 15 vCPU-minutes."]}}